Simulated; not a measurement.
{"series": "Exchange of hydroxide, oxide or water for C₂H₄O₂, to give Ge(IV) with n × acetate, at a net charge of −1", "what_changes": "the number of ligands, n", "about": "These values are gathered from the members' own records, and the series may have further members that aren't given here. A pair of members is compared in the methods that have both. The methods disagree on it if two put it in opposite orders, each by more than any stated margin, and it's otherwise too close to tell if one is within that margin. Signs are counted likewise. A percentage is null where the mean size is within the margin. Agreement between methods doesn't show that they're right.", "quantities": [{"quantity": "log₁₀ K of exchange, with 12 outer waters", "methods_and_checks": ["Single points in def2-TZVPD and SMD water, with any CCSD(T) in a local approximation (DLPNO) and near its basis limit, on B3LYP-D4's structures and vibrations of the lowest forms that a learned potential proposed, at 25 °C. Any CCSD(T) has ωB97M-V's outer waters. All methods share their arrangements, which scatter by about 6 kJ/mol a solute, so small differences between members may be chance. We found too few measured constants of this sort to check it. As a rough guide, this is the check of our binding constants. Against 553 binding constants that were measured, or follow from measured constants, ωB97M-V's values with 12 outer waters were 2.5 powers of ten off on average (50% of their mean size), with a mean error of +1.8."], "members": [{"member": "n = 1", "note": "[Ge(OH)₅]⁻ + C₂H₄O₂ ⇌ [Ge(C₂H₃O₂)(OH)₄]⁻ + H₂O.", "ωB97M-V": 4.1, "PBE0-D3(BJ)": 3.8, "r²SCAN-D4": 3.3, "CCSD(T)": 4.8}, {"member": "n = 2", "note": "[Ge(C₂H₃O₂)(OH)₄]⁻ + C₂H₄O₂ ⇌ [Ge(C₂H₃O₂)₂(OH)₃]⁻ + H₂O.", "ωB97M-V": 1.0, "PBE0-D3(BJ)": 0.1, "r²SCAN-D4": 0.1, "CCSD(T)": 0.9}], "agreement": {"margin": 0.5, "all methods": {"on_each_member's_sign": {"agree": 1, "disagree": 0, "too_close_to_tell": 1}, "on_each_pair's_order": {"agree": 1, "disagree": 0}}, "PBE0-D3(BJ) against ωB97M-V": {"on_each_member's_sign": {"agree": 1, "disagree": 0, "too_close_to_tell": 1}, "on_each_pair's_order": {"agree": 1, "disagree": 0}, "mean_difference": -0.6, "mean_absolute_difference_as_percent_of_the_mean_size": 23.5, "mean_absolute_difference_in_changes_between_members_as_percent_of_their_mean_size": 19.4}, "r²SCAN-D4 against ωB97M-V": {"on_each_member's_sign": {"agree": 1, "disagree": 0, "too_close_to_tell": 1}, "on_each_pair's_order": {"agree": 1, "disagree": 0}, "mean_difference": -0.85, "mean_absolute_difference_as_percent_of_the_mean_size": 33.3, "mean_absolute_difference_in_changes_between_members_as_percent_of_their_mean_size": 3.2}, "CCSD(T) against ωB97M-V": {"on_each_member's_sign": {"agree": 2, "disagree": 0}, "on_each_pair's_order": {"agree": 1, "disagree": 0}, "mean_difference": 0.3, "mean_absolute_difference_as_percent_of_the_mean_size": 15.7, "mean_absolute_difference_in_changes_between_members_as_percent_of_their_mean_size": 25.8}}}, {"quantity": "log₁₀ K of exchange, with no outer waters", "methods_and_checks": ["Single points in def2-TZVPD and SMD water, with any CCSD(T) in a local approximation (DLPNO) and near its basis limit, on B3LYP-D4's structures and vibrations of the lowest forms that a learned potential proposed, at 25 °C. Each species' form was chosen by ωB97M-V, allowing for outer waters, and so needn't be its lowest without them, or in another method. We found too few measured constants of this sort to check it. As a rough guide, this is the check of our binding constants. Against 553 binding constants that were measured, or follow from measured constants, ωB97M-V's values with no outer waters were 9.3 powers of ten off on average (185% of their mean size), with a mean error of +9.3."], "members": [{"member": "n = 1", "note": "[Ge(OH)₅]⁻ + C₂H₄O₂ ⇌ [Ge(C₂H₃O₂)(OH)₄]⁻ + H₂O.", "ωB97M-V": 4.7, "PBE0-D3(BJ)": 5.4, "r²SCAN-D4": 5.1, "LC-ωPBE-D3(BJ)": 5.0, "CCSD(T)": 5.5}, {"member": "n = 2", "note": "[Ge(C₂H₃O₂)(OH)₄]⁻ + C₂H₄O₂ ⇌ [Ge(C₂H₃O₂)₂(OH)₃]⁻ + H₂O.", "ωB97M-V": -0.3, "PBE0-D3(BJ)": -0.6, "r²SCAN-D4": -0.4, "LC-ωPBE-D3(BJ)": -0.4, "CCSD(T)": -0.4}], "agreement": {"margin": 0.5, "all methods": {"on_each_member's_sign": {"agree": 1, "disagree": 0, "too_close_to_tell": 1}, "on_each_pair's_order": {"agree": 1, "disagree": 0}}, "PBE0-D3(BJ) against ωB97M-V": {"on_each_member's_sign": {"agree": 1, "disagree": 0, "too_close_to_tell": 1}, "on_each_pair's_order": {"agree": 1, "disagree": 0}, "mean_difference": 0.2, "mean_absolute_difference_as_percent_of_the_mean_size": 20.0, "mean_absolute_difference_in_changes_between_members_as_percent_of_their_mean_size": 20.0}, "r²SCAN-D4 against ωB97M-V": {"on_each_member's_sign": {"agree": 1, "disagree": 0, "too_close_to_tell": 1}, "on_each_pair's_order": {"agree": 1, "disagree": 0}, "mean_difference": 0.15, "mean_absolute_difference_as_percent_of_the_mean_size": 10.0, "mean_absolute_difference_in_changes_between_members_as_percent_of_their_mean_size": 10.0}, "LC-ωPBE-D3(BJ) against ωB97M-V": {"on_each_member's_sign": {"agree": 1, "disagree": 0, "too_close_to_tell": 1}, "on_each_pair's_order": {"agree": 1, "disagree": 0}, "mean_difference": 0.1, "mean_absolute_difference_as_percent_of_the_mean_size": 8.0, "mean_absolute_difference_in_changes_between_members_as_percent_of_their_mean_size": 8.0}, "CCSD(T) against ωB97M-V": {"on_each_member's_sign": {"agree": 1, "disagree": 0, "too_close_to_tell": 1}, "on_each_pair's_order": {"agree": 1, "disagree": 0}, "mean_difference": 0.35, "mean_absolute_difference_as_percent_of_the_mean_size": 18.0, "mean_absolute_difference_in_changes_between_members_as_percent_of_their_mean_size": 18.0}}}, {"quantity": "the product's shortest bond from the centre to that ligand, in Å", "methods_and_checks": ["B3LYP-D4 in C-PCM water, with no outer waters. Each species' form was chosen by ωB97M-V, allowing for outer waters, and so needn't be its lowest without them, or in another method."], "members": [{"member": "n = 1", "note": "In [Ge(C₂H₃O₂)(OH)₄]⁻.", "B3LYP-D4": 2.149}, {"member": "n = 2", "note": "In [Ge(C₂H₃O₂)₂(OH)₃]⁻.", "B3LYP-D4": 1.918}]}]}